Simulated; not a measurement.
{"formula": "Ca2Nb2O7", "space_group": "C2/m", "property": "lattice thermal conductivity", "of": {"temperature_K": 300}, "method": {"name": "the phonons' Boltzmann equation with three-phonon, four-phonon and isotope scattering, and wave-like tunnelling between branches, on forces from r²SCAN", "program": "The DFT code, phono3py 4.13 and FourPhonon 1.3, with our own scripts for the force constants", "known_error": "In our test of r²SCAN near 300 K on 44 crystals that are bonded in three dimensions, it lay typically 13% above single crystals' measured values and 50% above polycrystals', and one in ten was off by a factor of 2."}, "notes": ["The crystal is taken as perfectly ordered, and any mixing of its elements on one kind of site, as in a solid solution, would usually lower the conductivity, and greatly if their masses differ widely.", "The conductivity is a mean over directions, for the perfect lattice as it is at 0 K, whether or not that survives to this temperature.", "The force constants were fitted to the forces in 128 randomly displaced supercells, with Born charges found by perturbation theory with r²SCAN.", "The strongest bonds set the cubic forces' share, which says little of a loosely held atom.", "The carriers' medians are weighted by the heat that each mode carries, and that of the free path needn't be the product of the other two. These medians follow whichever modes still carry the heat, so more scattering can raise them.", "Branches are counted from the lowest at each wavevector.", "The phonons' mesh has 990 wavevectors, and a listed mode's share of the heat is that of all its equivalent wavevectors together. The modes nearest Γ also stand for the longer waves that the mesh misses, so their shares, and those of the lowest frequencies, depend on the mesh.", "Tunnelling between branches is in the conductivity, and is left out of the shares of the heat and of the medians.", "An element's sites are numbered in the order in which the structure lists them.", "Wavevectors q are in the reciprocal axes of the conventional cell.", "The remaining notes are on the crystal's structure and ground state.", "In a wide-gap oxide of Ti, V, Nb, Ta, Mo or W, the gap in r²SCAN is typically 0 to 15% below the measured edge of absorption, by our tests."], "values": {"conductivity_W_per_m_K": 5.0, "conductivity_by_axis_W_per_m_K": {"a": 5.7, "b": 4.2, "c": 4.9}, "principal_conductivities_W_per_m_K": [4.2, 4.9, 5.8], "isotopically_pure_conductivity_W_per_m_K": 5.0, "conductivity_in_100_nm_grains_W_per_m_K": 3.5, "conductivity_by_axis_within_one_100_nm_grain_W_per_m_K": {"a": 4.3, "b": 2.9, "c": 3.4}, "frequency_below_which_heat_is_carried_in_100_nm_grains_cm-1": {"50%": 73, "90%": 281}, "percent_of_heat_by_the_lowest_three_branches_in_100_nm_grains": 60, "lattice_thermal_diffusivity_mm2_per_s": 2.5, "isochoric_heat_capacity_MJ_per_m3_K": 1.99, "heat_carriers": {"median_free_path_nm": 31, "median_speed_km_per_s": 3.1, "median_lifetime_ps": 9.2, "percent_of_heat_capacity_that_carries_half_the_heat": 1.0}, "frequency_below_which_heat_is_carried_cm-1": {"50%": 55, "90%": 227}, "percent_of_heat_by_frequency_cm-1": {"0 to 50": 44, "50 to 100": 30, "100 to 150": 7, "150 to 200": 6, "200 to 250": 5, "250 to 300": 3, "300 to 350": 2, "over 350": 4}, "percent_of_heat_by_branch": {"1": 35, "2": 23, "3": 14, "4": 4, "5": 3, "6": 2, "7 to 33": 19}, "modes_that_carry_the_most_heat": [{"branch": 3, "at": "q = (0, 0, 1/11)", "equivalent_wavevectors": 2, "frequency_cm-1": 34, "speed_km_per_s": 5.9, "lifetime_ps": 42, "percent_of_heat": 2.5}, {"branch": 2, "at": "q = (0, 1/5, 1/11)", "equivalent_wavevectors": 4, "frequency_cm-1": 28, "speed_km_per_s": 3.8, "lifetime_ps": 48, "percent_of_heat": 2.4}, {"branch": 1, "at": "q = (1/9, 0, 0)", "equivalent_wavevectors": 2, "frequency_cm-1": 18, "speed_km_per_s": 3.5, "lifetime_ps": 110, "percent_of_heat": 2.1}, {"branch": 1, "at": "q = (0, 1/5, 1/11)", "equivalent_wavevectors": 4, "frequency_cm-1": 19, "speed_km_per_s": 3.0, "lifetime_ps": 62, "percent_of_heat": 1.9}, {"branch": 1, "at": "q = (0, 0, 1/11)", "equivalent_wavevectors": 2, "frequency_cm-1": 17, "speed_km_per_s": 3.3, "lifetime_ps": 100, "percent_of_heat": 1.9}, {"branch": 2, "at": "q = (0, 0, 1/11)", "equivalent_wavevectors": 2, "frequency_cm-1": 18, "speed_km_per_s": 3.5, "lifetime_ps": 78, "percent_of_heat": 1.6}, {"branch": 2, "at": "q = (0, 1/5, 0)", "equivalent_wavevectors": 2, "frequency_cm-1": 25, "speed_km_per_s": 3.7, "lifetime_ps": 48, "percent_of_heat": 1.5}, {"branch": 1, "at": "q = (0, 1/5, 0)", "equivalent_wavevectors": 2, "frequency_cm-1": 17, "speed_km_per_s": 2.6, "lifetime_ps": 92, "percent_of_heat": 1.4}], "heat_capacity_weighted_anharmonic_linewidth_percent_of_frequency": 2.9, "cubic_forces_at_classical_thermal_displacements_percent_of_harmonic": 15, "four_phonon_percent_of_heat_carrying_phonons_scattering": 12, "tunnelling_percent_of_conductivity": 9}, "structure": {"cell": {"a": 6.793, "b": 9.64, "c": 5.471, "beta": 101.02}, "sites": [["Ca", "4g", 0, 0.312, 0], ["Nb", "4i", 0.2532, 0, 0.3938], ["O", "2c", 0, 0, 0.5], ["O", "4i", 0.4321, 0, 0.7093], ["O", "8j", 0.2298, 0.1592, 0.2078]], "relaxed_in": "r²SCAN", "starting_structure": "a calculated one from the Alexandria database"}, "ground_state": {"method": "r²SCAN", "program": "dft", "energy_above_hull_meV_per_atom": 30, "magnetic_order": "none"}, "notes_on_the_results": {"notes": ["The direction of the lowest principal value lies along b.", "The conductivity would be 14% higher without four-phonon scattering, and unchanged in the relaxation-time approximation.", "Our own correction for the longest sound waves, which phono3py's mesh samples poorly, gives 11% of the conductivity.", "The grains' walls are taken to scatter every phonon. The conductivity in grains includes 0.43 W/(m K) of tunnelling, which was calculated again with the walls' scattering added to the modes' widths. The values by axis within one grain include tunnelling.", "Tunnelling isn't calculated again for the mean values without four-phonon scattering and with one isotope of each element, but is held at 0.43 W/(m K).", "By the fitted force constants, the lowest optical mode at Γ is 81 cm⁻¹, with 64% of its kinetic energy on O (64% on O3) and 35% on Nb; and the lowest mode of the waves that double the cell, at q = (1/2, 1/2, 0), is 49 cm⁻¹, with 49% of its kinetic energy on Nb, 26% on Ca and 25% on O (16% on O3). A mode can be low because its atoms are heavy, so these shares needn't show which atom is held most loosely.", "A separate calculation of its harmonic spectrum, by frozen waves, found no imaginary mode at its own wavevectors.", "The remaining notes are on the crystal's structure and ground state.", "The crystal lies 30 meV per atom above another structure of this formula, in space group Pna2_1."]}, "run_times": {"this_property": ["Drawing of randomly displaced supercells: 2 s on 4 vCPUs (AMD EPYC).", "r²SCAN single point, 78 runs: from 10 s (33 atoms, 6 k-points) to 35 s (44 atoms, 2×2×2 k-mesh) on 4 vCPUs (AMD EPYC), summing to 26 min.", "r²SCAN single point, 54 runs: from 8 s (55 atoms, 6 k-points) to 16 s (55 atoms, 12 k-points) on 16 vCPUs (AMD EPYC), summing to 10 min.", "r²SCAN DFPT permittivity and Born charges with their ground state (11 atoms, 60 k-points, further k-points of its own for the field's response): 9 s on 16 vCPUs (AMD EPYC).", "phono3py and FourPhonon, phonon Boltzmann transport with three-phonon scattering and randomly sampled four-phonon processes, after a fit of force constants to given forces (11 atoms, 990 three-phonon q-points): 6.2 min on 16 vCPUs (Intel Xeon).", "Together these used 6.1 vCPU-hours."]}}